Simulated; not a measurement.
{"formula": "TbB4", "space_group": "P4/mbm", "property": "relaxed structure and ground state", "method": {"name": "vdW-DF2", "program": "VASP 6.6.1", "in_general": "The crystal is relaxed with density functional theory in VASP, a plane-wave PAW code, using vdW-DF2, a nonlocal van der Waals functional, with spin. DFT starts from a learned potential's guess (PET-MAD or PET-OMat) where that lies near the starting structure, and from the starting structure too where the guess goes far. A few collinear magnetic orders are tried wherever a moment survives, and the relaxation keeps the starting symmetry unless such an order lowers it. All this is at 0 K, for perfectly ordered crystals, without zero-point energy, spin–orbit coupling or a Hubbard U. VASP gives the energies, forces and stresses, and our own optimiser moves the atoms and the cell, with the stress corrected for the finite cutoff.", "caveats": ["Holding 4f in the core can leave false steps in formation energy against La and Lu, which keep it in the valence. We haven't measured them in vdW-DF2. A frozen 4f shell overstates the lanthanides' contraction. In our r²SCAN tests against measured cells, insulators' volumes were typically 2% too large with Pr or Nd and 1 to 2% too small with Dy to Tm, against 0.5% too large with Y, La or Lu.", "Our PAW files hold the 4f electrons of Tb in the core, as those of a trivalent ion, so its 4f moments and levels are left out unless a method treats that shell by name."]}, "notes": ["Tb is calculated as trivalent, with its 4f electrons held in the core, so their moment and levels are left out.", "Holding 4f in the core can leave false steps in formation energy against La and Lu, which keep it in the valence. We haven't measured them in vdW-DF2. A frozen 4f shell overstates the lanthanides' contraction. In our r²SCAN tests against measured cells, insulators' volumes were typically 2% too large with Pr or Nd and 1 to 2% too small with Dy to Tm, against 0.5% too large with Y, La or Lu."], "structure": {"cell": {"a": 7.175, "c": 4.087}, "sites": [["Tb", "4g", 0.1798, 0.6798, 0], ["B", "4e", 0, 0, 0.2032], ["B", "4h", 0.4122, 0.9122, 0.5], ["B", "8j", 0.0383, 0.175, 0.5]], "relaxed_in": "vdW-DF2", "starting_structure": "a measured one from the Crystallography Open Database", "before_relaxation": {"space_group": "P4/mbm", "cell": {"a": 7.12, "c": 4.031}, "sites": [["Tb", "4g", 0.183, 0.683, 0], ["B", "4e", 0, 0, 0.207], ["B", "4h", 0.418, 0.918, 0.5], ["B", "8j", 0.044, 0.176, 0.5]]}}, "values": {"volume_Å3_per_atom": 10.52, "density_g_per_cm3": 6.38, "formation_energy_eV_per_atom": -0.545, "band_gap_eV": 0.0, "magnetic_order_without_4f_moments": "none"}, "measured": ["Measured at an unlisted temperature: a = 7.120 Å and c = 4.031 Å (Elf et al., Solid State Communications, 1981; COD 1511519). The relaxed volume is 3.0% larger. In the measured cell, the relaxed fractional coordinates put every atom within 0.06 Å of its measured place."], "notes_on_the_results": {"notes": ["Relaxed TbB₄: space group P4/mbm, 20 atoms in the primitive cell, 10.52 Å³ per atom, 6.38 g/cm³", "Neighbours: Tb has 18 B at 2.76 to 3.12 Å and 5 Tb (1 at 3.65 and 4 at 3.73 Å). B1 has 5 B (1 at 1.66 and 4 at 1.77 Å) and 4 Tb at 2.76 Å. B2 has 3 B (2 at 1.74 and 1 at 1.78 Å) and 6 Tb (4 at 2.88 and 2 at 3.12 Å). B3 has 5 B (1 at 1.74, 2 at 1.77 and 2 at 1.82 Å) and 4 Tb (2 at 2.78 and 2 at 2.88 Å).", "Formation energy: −0.545 eV per atom, from hcp Tb (space group P6_3/mmc) and α-rhombohedral B (space group R-3m).", "Magnetism: no moments survive from a start with parallel spins. Tb's 4f moment is left out, since its 4f electrons are held in the core.", "Band gap (vdW-DF2): none, so it is a metal. Its electrons could fill whole bands, but these overlap the next by at least 0.83 eV. The density of states at the Fermi level, averaged over about 0.1 eV, is 0.10 per eV per atom."]}, "run_times": {"this_calculation": ["VASP, vdW-DF2 single point, 2 runs (20 atoms): 30 s (24 k-points, spin-polarised, light settings) and 74 s (216 k-points) on 32 vCPUs (AMD EPYC).", "The learned potential PET-OMat, finite-difference Hessian to precondition DFT's relaxation (20 atoms): 14 s on 4 vCPUs (AMD EPYC).", "VASP, vdW-DF2 relaxation (20 atoms, 80 k-points, 4 steps): 2.2 min on 32 vCPUs (AMD EPYC).", "VASP, vdW-DF2 single point with band energies (20 atoms, 216 k-points, bands at 77 k-points): 92 s on 32 vCPUs (AMD EPYC).", "Together these used 2.9 vCPU-hours."]}}